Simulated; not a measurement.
{"formula": "Hf3N4", "space_group": "I-43d", "property": "point defect", "of": {"defect": "interstitial H"}, "method": {"name": "HSE06 supercell at one k-point, with the atoms held where r²SCAN left them after a search in PBEsol, and corrected for its size", "program": "VASP 6.6.1, with our DFT code for the band gap and the permittivities, and pydefect 0.10.1 for the correction", "known_error": "Hydrogen's levels were 0.09 eV from measured ones on average in eight semiconductors."}, "notes": ["Charges from +1 to −1 were calculated, in a supercell of 56 atoms whose images lie 9.5 Å apart. There, at one mean-value k-point, away from Γ, VASP relaxed ten defect structures with PBEsol, and then, with r²SCAN, the best at each charge that the defect held. A relaxation stops, often at its first step in the second functional, once it is predicted to gain under 4 meV more in the first or 8 meV in the second, and that gain is counted. One that runs out of steps may have up to 50 meV left. The size correction (after Kumagai and Oba) uses a static permittivity of 41.", "Only the nearest neighbours are listed, so longer bonds may be left out.", "A shallow level's depth isn't the hybrid's own, since the model takes its mass and permittivity from the study in r²SCAN.", "The remaining notes are on the crystal's structure and ground state.", "The measured crystal that matches it was made under high pressure, and may be only metastable at normal pressure.", "A real form can lie above another if it is made at high pressure or temperature. DFT can also misrank two forms, as r²SCAN puts rutile above anatase, and hcp Co above bcc.", "The gap in r²SCAN is typically 20 to 30% too narrow, by our tests.", "With spin–orbit coupling a gap in r²SCAN is usually too narrow, so it needn't be nearer the real one than the gap without."], "caution": "Some of these results are doubtful; see the notes after them.", "values": {"host_band_gap_eV": 1.95, "stable_charges": [1, 0], "transition_levels": [{"charges": "+1/0", "above_valence_band_eV": 1.95, "below_conduction_band_eV": 0.0, "kind": "shallow donor"}]}, "structure": {"cell": {"a": 6.708}, "sites": [["Hf", "12a", 0.375, 0, 0.25], ["N", "16c", 0.0649, 0.0649, 0.0649]], "relaxed_in": "r²SCAN", "starting_structure": "a measured one from the Crystallography Open Database"}, "ground_state": {"method": "r²SCAN", "program": "our DFT code", "energy_above_hull_meV_per_atom": 87, "magnetic_order": "none"}, "notes_on_the_results": {"notes": ["VASP then ran HSE06 on two of the defect's structures and on the perfect cell, with the atoms held. Those are the states that were stable in r²SCAN or might become so, and the hybrid hasn't tested any other charge. The valence-band top is the perfect cell's highest level, moved by r²SCAN's step from its k-point to the true top, and the gap of 1.9 eV is HSE06's by our DFT code. These values leave out spin–orbit coupling, which narrows the ground state's gap by 0.11 eV.", "As the Fermi level rises through the gap, the defect's charge goes from +1 to 0. (+1/0) is shallow: no deeper state of its electron was found, and a hydrogen-like model with a calculated band mass of 0.43 free-electron masses binds it by under 0.01 eV. No negative state was found to be stable in the gap.", "Counting from the valence-band top, the study from r²SCAN's energies, in the same gap, has (+1/0) shallow, under 0.01 eV from the conduction-band bottom by a hydrogen-like model.", "At a charge of +1, it has 1 N at 1.12 Å.", "In HSE06 some of the charge is in a band at a charge of 0, so that state is left out.", "These further numbers aren't settled. A state at a charge of 0 isn't counted, since some of the charge is in a band. If it is counted, then by HSE06's own states, at +1 and 0, (+1/0) lies 0.46 eV inside the conduction band. The energy of so spread an electron depends on the cell. At its one k-point, the perfect crystal's lowest empty level lies 0.80 eV above the conduction-band bottom, and the electron gains up to 0.22 eV by exchange with itself.", "The remaining notes are on the crystal's structure and ground state.", "The crystal lies 87 meV per atom above another structure of this formula, one from OQMD in space group C2/m."]}, "run_times": {"this_property": ["Our DFT code, HSE06 single point with band energies (14 atoms, 5×5×5 k-mesh, bands at 1 k-point): 54 s on 16 vCPUs (AMD EPYC).", "Our DFT code, r²SCAN single point with band energies (14 atoms, 5×5×5 k-mesh, bands at 4 k-points): 10 s on 4 vCPUs (AMD EPYC).", "Our DFT code, r²SCAN DFPT Γ-point phonons, permittivity and Born charges with their ground state (14 atoms, 6×6×6 k-mesh, further k-points of its own for the field's response): 65 s on 16 vCPUs (AMD EPYC).", "pydefect, finite-size charge corrections, 11 runs: 2 s each on 4 vCPUs (AMD EPYC), summing to 22 s.", "Its runs, timed or not, include those on the perfect crystal, and the semilocal search for the defect's structures."]}}